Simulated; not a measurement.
{"formula": "C15H9Br3N2O2", "space_group": "P1", "property": "effective masses", "method": {"name": "r²SCAN+rVV10 without spin–orbit coupling or phonons, as the bare bands' conductivity masses, averaged over each edge's carriers at 300 K", "program": "The DFT code and BoltzTraP2 26.3.1"}, "notes": ["A carrier's mass is the harmonic mean over directions.", "The distance to the next band is the least at one k-point, among the states within 0.1 eV of the edge.", "A density-of-states mass gives the effective density of states at 300 K, and can lie under the conductivity mass where a band isn't parabolic.", "Values are capped at 50 mₑ. A heavier mass is only rough, and the interpolation's noise can make it far too light.", "Coordinates of k are in the reciprocal axes of the conventional cell.", "The remaining notes are on the crystal's structure and ground state.", "In a crystal of molecules, the gap in r²SCAN+rVV10 was typically 35 to 45% narrower than by G₀W₀ in our tests."], "structure": {"cell": {"a": 8.948, "b": 9.555, "c": 10.557, "alpha": 72.32, "beta": 73.32, "gamma": 63.63}, "sites": [["C", "1a", 0, 0, 0], ["C", "1a", 0.0007, 0.738, 0.0318], ["C", "1a", 0.0202, 0.42, 0.3601], ["C", "1a", 0.0206, 0.0589, 0.342], ["C", "1a", 0.0489, 0.3822, 0.8332], ["C", "1a", 0.0554, 0.6535, 0.3644], ["C", "1a", 0.0833, 0.8827, 0.3652], ["C", "1a", 0.1746, 0.937, 0.9795], ["C", "1a", 0.1783, 0.6717, 0.012], ["C", "1a", 0.1862, 0.324, 0.3819], ["C", "1a", 0.221, 0.5561, 0.3895], ["C", "1a", 0.2647, 0.7729, 0.9836], ["C", "1a", 0.2863, 0.3914, 0.3974], ["C", "1a", 0.2904, 0.8886, 0.5684], ["C", "1a", 0.3218, 0.627, 0.4124], ["C", "1a", 0.3277, 0.8663, 0.4368], ["C", "1a", 0.3862, 0.9409, 0.6108], ["C", "1a", 0.429, 0.4489, 0.9928], ["C", "1a", 0.4479, 0.7082, 0.9491], ["C", "1a", 0.4595, 0.9021, 0.3462], ["C", "1a", 0.5215, 0.9691, 0.5202], ["C", "1a", 0.5234, 0.2735, 0.0078], ["C", "1a", 0.562, 0.9528, 0.3851], ["C", "1a", 0.7018, 0.4757, 0.915], ["C", "1a", 0.7749, 0.464, 0.7811], ["C", "1a", 0.8053, 0.4357, 0.0078], ["C", "1a", 0.9139, 0.9002, 0.0244], ["C", "1a", 0.9487, 0.4172, 0.74], ["C", "1a", 0.9546, 0.5828, 0.3513], ["C", "1a", 0.982, 0.3886, 0.9701], ["H", "1a", 0.0081, 0.0963, 0.4339], ["H", "1a", 0.1086, 0.1023, 0.2624], ["H", "1a", 0.1573, 0.4046, 0.0391], ["H", "1a", 0.2358, 0.1967, 0.3872], ["H", "1a", 0.245, 0.0117, 0.9582], ["H", "1a", 0.3585, 0.9571, 0.7133], ["H", "1a", 0.4142, 0.3201, 0.417], ["H", "1a", 0.4343, 0.2163, 0.0343], ["H", "1a", 0.5982, 0.2277, 0.0882], ["H", "1a", 0.6102, 0.2424, 0.9146], ["H", "1a", 0.8034, 0.9243, 0.323], ["H", "1a", 0.7771, 0.9501, 0.0398], ["H", "1a", 0.8266, 0.6566, 0.3327], ["H", "1a", 0.8976, 0.1129, 0.3115], ["H", "1a", 0.9291, 0.1267, 0.9962], ["H", "1a", 0.9329, 0.6611, 0.053], ["H", "1a", 0.9416, 0.3673, 0.3481], ["H", "1a", 1.0062, 0.4072, 0.6362], ["O", "1a", 0.0756, 0.3471, 0.0638], ["O", "1a", 0.4635, 0.5551, 0.4411], ["O", "1a", 0.5375, 0.7841, 0.9154], ["O", "1a", 0.6859, 0.9866, 0.2941], ["N", "1a", 0.241, 0.7943, 0.4001], ["N", "1a", 0.2643, 0.5093, 0.0188], ["N", "1a", 0.5218, 0.5418, 0.9545], ["N", "1a", 0.9917, 0.8172, 0.3499], ["Br", "1a", 0.1086, 0.8435, 0.69], ["Br", "1a", 0.2854, 0.3156, 0.7715], ["Br", "1a", 0.5011, 0.8785, 0.1672], ["Br", "1a", 0.6392, 0.5083, 0.6546], ["Br", "1a", 0.6564, 0.0328, 0.581], ["Br", "1a", 0.7024, 0.4466, 0.1893]], "relaxed_in": "r²SCAN+rVV10", "starting_structure": "a measured one from the Crystallography Open Database"}, "values": {"electron_mass_mₑ": 25, "electron_masses_by_direction_mₑ": {"at 3° from b": 16, "at 5° from [10−1]": 33, "at 11° from [1−11]": 42}, "electron_density_of_states_mass_mₑ": 8.9, "effective_density_of_conduction_states_at_300_K_per_cm3": 6.7e+20, "conduction_bottom_at": "zone-boundary point k = (0, 0, 0.5)", "distance_to_the_next_conduction_band_eV": 0.1, "hole_mass_mₑ": 7.1, "hole_masses_by_direction_mₑ": {"along a": 2.9, "at 13° from [1−1−1]": 15, "at 22° from [01−1]": "over 50"}, "hole_density_of_states_mass_mₑ": 8.0, "effective_density_of_valence_states_at_300_K_per_cm3": 5.7e+20, "valence_top_at": "zone-boundary point k = (0.5, 0, 0.5)", "distance_to_the_next_valence_band_eV": 0.03}, "ground_state": {"method": "r²SCAN+rVV10", "program": "dft", "energy_above_hull_meV_per_atom": 297, "magnetic_order": "none"}, "notes_on_the_results": {"notes": ["Holes, whose edge lies at the zone-boundary point k = (0.5, 0, 0.5): 2.87 mₑ along a, 15.4 at 13° from [1−1−1] and 89 at 22° from [01−1], with a harmonic mean of 7.07. Their density-of-states mass, with all bands and valleys, is 7.99 mₑ. At the edge's own wavevector, the next band lies 0.09 eV lower. Among the states within 0.1 eV of the edge, that vertical distance falls to about 0.03 eV."], "on_the_method": {"known_error": "We have no test on crystals of molecules or on bands as narrow as its electrons' and holes', whose masses depend strongly on the functional, and whose real carriers often hop as small polarons."}}, "run_times": {"this_property": ["r²SCAN+rVV10 single point with band energies, 4 runs (62 atoms, 18 k-points): from 26 s (bands at 42 k-points) to 2.1 min (bands at 320 k-points) on 16 vCPUs (AMD EPYC), summing to 5.5 min.", "BoltzTraP2, band interpolation and Boltzmann transport (62 atoms, 7 bands, 293 irreducible k-points): 3 s on 4 vCPUs (AMD EPYC).", "Together these used 88 vCPU-minutes."]}}